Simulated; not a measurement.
{"step": "AlCl2* → AlCl* + Cl*", "face": "Co(0001)", "about": "Part of a network of reactions for the thermal atomic layer deposition of Co on itself. The slab was cut from the crystal at rev-vdW-DF2's lattice (a = 2.478, c = 4.003 Å), and is 6.0 Å thick, with its lowest 50% of atoms held. It's a magnet in rev-vdW-DF2, with up to 1.7 μB on an atom, and the learned potentials that proposed its structures take no spin. In rev-vdW-DF2's tests of this slab with Cl, CO and an adatom, a finer k-mesh than the energies' moved an energy of adsorption by up to 0.02 eV (1.2%), a wider cell (where the site was the same) by 0.01 eV (0.7%), and more held layers by 0.02 eV (0.9%), where the percentages are of those energies' mean size. r²SCAN+rVV10 makes the clean slab a stronger magnet than rev-vdW-DF2 does (1.80 μB an atom against 1.67), and can stand apart on it: counted from CH₄ and H₂, it puts a C atom 0.67 eV higher, against at most 0.13 on the pure metals without spin.", "method": "Plane-wave PAW DFT in our DFT code. rev-vdW-DF2 made the structures and vibrations, from starts that learned potentials proposed, and r²SCAN+rVV10, optB88-vdW and RPBE are single points on those structures. optB88-vdW is close kin to rev-vdW-DF2, so their agreement shows little, and RPBE has no dispersion, so it binds large fragments too weakly. A star marks what is adsorbed. Each fragment is alone in its cell on a clean face, where a film that grows is crowded and rough. Energies are electronic, with no zero-point energy unless they say so. The slab is Co64, with its lowest 32 atoms held, in a cell of 0.85 nm² by 22.5 Å, with a dipole correction. Its k-mesh is 2×2 shifted for structures and 3×3 shifted for energies, which are extrapolated from a Gaussian smearing of 0.2 eV. Each energy had a search for lower electronic states. rev-vdW-DF2's also tested for a magnet, and the other methods have spin only where it found one. Wavenumbers are with the slab held still, so by the reduced mass the stretch of a bond to one of its atoms is too low, by up to about half where that atom is much the lighter. Reactants and products are each at their lowest found, and apart, from runs that aren't among those timed here. Atoms count as bonded within 1.22 times the sum of their covalent radii plus 0.1 Å, and hollows of different stacking aren't told apart.", "search": "The learned potential PET-MAD began 18 scans and 40 guesses with the bonds half made, and refined the lowest, which it also tried at 24 other places. Another learned potential climbed from 32 copies of the lowest tops. DFT tried 3 of the lowest paths, and a lower one may exist. Moves between sites and conformers are taken to be faster than the step. One calculator jumped between all these structures, which is the likely cause of any warning on its trajectory's energy.", "known_errors": ["Against 15 barriers of small molecules on Ru, Rh, Ir and NiAl, derived from measurements (three are those of functionals that match molecular beams, one of them RPBE), the mean absolute error was 0.41 eV (46% of the mean size) in rev-vdW-DF2, 0.50 (55%) in r²SCAN+rVV10, 0.35 (39%) in optB88-vdW and 0.16 (18%) in RPBE. On average rev-vdW-DF2 put the 7 from the gas 0.56 eV (77%) too low, the 5 splittings on the surface 0.29 eV (31%) too low and the 3 recombinations 0.28 eV (22%) too high. In rev-vdW-DF2, 29 differences between them of over 0.2 eV (0.87 on average) were 58% off, and 86% had the right sign. So rev-vdW-DF2 missed our pass mark (0.2 eV and 25%, with differences under 50% off and 85% right in sign). RPBE met it. Trends between faces are barely tested. No measured case had a halogen, a precursor or a large ligand, or was on Mo or a silicide.", "In all 26 whole reactions that were checked against tabulated enthalpies (of metal halides, carbonyls and RuO₄), all four methods put the way from the gaseous precursor to the film too far uphill, by a mean 1.6 to 1.9 eV a molecule (47% to 57% of the mean size). Their spread doesn't show this error, and how it's shared among the steps is unknown.", "A random 162 steps were searched again on PET-MAD alone, about three times as hard and from another seed. In rev-vdW-DF2 its top was over 0.1 eV lower (about 14% of a typical barrier) in 24, and that much higher in 11. Only 10 of the lower ones were converged saddles that lead to the products, and those were at most 0.5 eV lower.", "As a test of the program alone, VASP made r²SCAN+rVV10 single points on the same structures for 1099 steps of smaller fragments without spin. Its barriers differed from our DFT code's by a mean 0.004 eV (0.6% of their mean size), and by at most 0.03."], "outcome": "The top is a saddle that was converged on DFT's forces, with a negative curvature along its mode. DFT relaxations from its two sides gave the structures before and after it. Those could stop at 0.05 eV/Å, so either may be a shelf and no true minimum.", "top_above_the_reactants_eV": {"rev-vdW-DF2": 0.03, "r²SCAN+rVV10": -0.01, "optB88-vdW": 0.05, "RPBE": 0.08, "range": "0.09 eV, of values near zero (0.06 eV without RPBE)"}, "reaction_energy_eV": {"rev-vdW-DF2": -0.3, "r²SCAN+rVV10": -0.41, "optB88-vdW": -0.24, "RPBE": -0.2, "range": "0.21 eV, 73% of their mean size (0.17 eV without RPBE)", "signs": "agree"}, "rates": {"about": "By transition-state theory, at kT/h over the highest in free energy of the top and the two sides, with no tunnelling, diffusion or count of equivalent paths. Where two fragments meet, a constant is per site, and is to be multiplied by both coverages. The adsorbate's atoms vibrate harmonically on a rigid slab, with imaginary modes and those under 50 cm⁻¹ raised to that, which understates the entropy of what is loosely bound.", "°C": [200, 300, 400], "forward": {"rev-vdW-DF2_zero_point_change_to_the_top_eV": -0.01, "rev-vdW-DF2_prefactor_over_the_top_at_300_°C_per_s": "1.5e+12", "log10_rate_constant_per_s": {"rev-vdW-DF2": [12.0, 12.0, 12.0], "r²SCAN+rVV10": [12.3, 12.3, 12.3], "optB88-vdW": [11.7, 11.8, 11.9], "RPBE": [11.4, 11.6, 11.7], "range": [0.9, 0.7, 0.6], "range_without_RPBE": [0.6, 0.5, 0.4]}}, "backward": {"rev-vdW-DF2_zero_point_change_to_the_top_eV": -0.01, "rev-vdW-DF2_prefactor_over_the_top_at_300_°C_per_s": "3.2e+12", "log10_rate_constant_per_s": {"rev-vdW-DF2": [9.0, 9.7, 10.1], "r²SCAN+rVV10": [8.3, 9.1, 9.6], "optB88-vdW": [9.5, 10.1, 10.4], "RPBE": [9.7, 10.2, 10.5], "range": [1.4, 1.1, 0.9], "range_without_RPBE": [1.2, 1.0, 0.8]}}}, "in_rev-vdW-DF2": {"apart": {"AlCl2*": "Al to 3 Co; Cl to 1 Co", "AlCl*": "Al to 3 Co", "Cl*": "Cl to 3 Co"}, "along_the_path": {"before": {"eV_against_the_top_on_the_structures_mesh": -0.02, "parting_Al1–Cl2_Å": 2.25, "bonded": "Al to 3 Co; Cl to 1 Co"}, "top": {"eV_against_the_top_on_the_structures_mesh": 0.0, "parting_Al1–Cl2_Å": 2.35, "bonded": "Al to 3 Co; Cl to 1 Co"}, "after": {"eV_against_the_top_on_the_structures_mesh": -0.32, "parting_Al1–Cl2_Å": 4.89, "bonded": "Al to 3 Co; Cl to 3 Co"}}, "at_the_top": {"bonds_to_the_slab_Å": {"Al1–Co(s)": [2.38, 2.5, 2.54], "Cl2–Co(s)": [2.43]}, "own_bonds_Å": {"Al1–Cl2": 2.35, "Al1–Cl3": 2.1}, "bader_charge_e": 0.36, "bader_charges_e": {"Al1": 1.83, "Cl2": -0.68, "Cl3": -0.79}, "work_function_eV": {"clean": 5.21, "with_it": 5.59}, "d_band_centre_of_the_bonded_atoms_when_clean_eV": -1.39, "moment_of_the_cell_μB": {"clean": 106.89, "with_it": 106.08}, "largest_move_of_a_slab_atom_Å": 0.05, "wavenumbers_cm-1": "23i 28 41 86 103 130 193 278 544", "structure_Å": "Al1 0.00 0.00 2.00; Cl2 -2.15 0.88 2.31; Cl3 0.79 -0.21 3.93; Co(s) -0.03 -1.26 -0.03; Co(s) -1.30 0.94 0.03; Co(s) 1.20 0.92 0.00"}}, "run_times": ["a search for a fragment's poses with the learned potential PET-MAD (67 atoms): 540 s on 16 vCPUs (Intel Xeon).", "a search for a step's saddles with the learned potential PET-MAD (67 atoms): 548 s on 16 vCPUs (Intel Xeon).", "rev-vdW-DF2 search for a saddle and its ends in our DFT code, with the learned potential PET-MAD choosing the steps, 2 runs (67 atoms): 991 to 1,717 s each on 16 vCPUs (AMD EPYC, Intel Xeon).", "rev-vdW-DF2 relaxation of a slab in our DFT code (64 atoms): 82 s on 16 vCPUs (Intel Xeon).", "rev-vdW-DF2 single point on a slab in our DFT code, with a search for lower electronic states, 3 runs (64 to 67 atoms): 138 to 294 s each on 16 vCPUs (AMD EPYC, Intel Xeon).", "r²SCAN+rVV10 single point on a slab in our DFT code, with a search for lower electronic states, 2 runs (64 to 67 atoms): 241 to 315 s each on 16 vCPUs (AMD EPYC).", "optB88-vdW single point on a slab in our DFT code, with a search for lower electronic states, 2 runs (64 to 67 atoms): 277 to 498 s each on 16 vCPUs (Intel Xeon).", "RPBE single point on a slab in our DFT code, with a search for lower electronic states, 2 runs (64 to 67 atoms): 124 to 199 s each on 16 vCPUs (AMD EPYC).", "searches for saddles and their ends with a learned potential, and not DFT (67 atoms): 21 s on one shared H100.", "rev-vdW-DF2 force constants of an adsorbate by finite differences in our DFT code (67 atoms): 385 s on 16 vCPUs (Intel Xeon)."]}